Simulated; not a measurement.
{"formula": "LaMgPt2Zn2", "space_group": "P-3m1", "property": "electric field gradients and quadrupole couplings", "method": {"name": "r²SCAN", "program": "dft", "known_error": "These runs use's own PAW data, which differ from the ground state's."}, "notes": ["The gradients are for atoms at rest. Vzz is the tensor's principal value of largest size. A coupling is the size of eQVzz/h, for the isotope's tabulated quadrupole moment Q (Stone, IAEA, INDC(NDS)-0833, 2021).", "Spin–orbit coupling is left out, which can move the gradients at and beside Pt. In our tests it moved some heavy elements' by next to nothing, and Bi's in Bi₂Se₃ by over half.", "We haven't compared a gradient at Pt with measurement, so the known error doesn't cover it."], "caution": "Some of these results are doubtful; see the notes after them.", "values": {"sites": {"La": {"Vzz_1e21_V_per_m2": -7.69, "asymmetry": 0.0, "isotope": "139La", "quadrupole_coupling_size_MHz": 38.3, "highest_NQR_line_MHz": 8.21}, "Mg": {"Vzz_1e21_V_per_m2": 0.77, "asymmetry": 0.0, "isotope": "25Mg", "quadrupole_coupling_size_MHz": 3.69, "highest_NQR_line_MHz": 1.11}, "Pt": {"Vzz_1e21_V_per_m2": 20.5, "asymmetry": 0.0, "Vzz_axis": "along c (towards a neighbouring Zn)"}, "Zn": {"Vzz_1e21_V_per_m2": 6.81, "asymmetry": 0.0, "isotope": "67Zn", "quadrupole_coupling_size_MHz": 20.1, "highest_NQR_line_MHz": 6.03}}}, "structure": {"cell": {"a": 4.401, "c": 6.883}, "sites": [["La", "1a", 0, 0, 0], ["Mg", "1b", 0, 0, 0.5], ["Pt", "2d", "1/3", "2/3", 0.2892], ["Zn", "2d", "1/3", "2/3", 0.6802]], "relaxed_in": "r²SCAN", "starting_structure": "a calculated one from the Alexandria database"}, "ground_state": {"method": "r²SCAN", "program": "dft", "energy_above_hull_meV_per_atom": 0, "magnetic_order": "none"}, "notes_on_the_results": {"notes": ["By Löwdin's projections in the DFT code, Pt's d orbitals hold 9.30 electrons, and dxy + dx²−y² − (dxz + dyz)/2 − dz² is −0.03, with z along the axis of Vzz. These counts move charge from anions to cations, so they compare only between sites with like neighbours, and to about 0.03 electron. A positive imbalance makes Vzz more positive, but uneven p orbitals, which aren't counted, often outweigh it.", "The gradient at Pt is what is left of large parts that cancel.", "At La, Mg and Zn, a coarser mesh of k-points may change the gradient by up to a quarter, or by 0.04 × 10²¹ V/m² where it is small."]}, "run_times": {"this_property": ["r²SCAN single point with electric field gradients (6 atoms, 3,600 k-points): 41 s on 4 vCPUs (Intel Xeon).", "r²SCAN single point with electric field gradients on a coarser k-mesh as a check (6 atoms, 2,250 k-points): 52 s on 4 vCPUs (Intel Xeon).", "r²SCAN single point (6 atoms, 847 k-points): 24 s on 4 vCPUs (AMD EPYC).", "Together these used 7.8 vCPU-minutes."]}}